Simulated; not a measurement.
{"formula": "SnGeTe3", "space_group": "P-31m", "property": "lattice thermal conductivity", "of": {"temperature_K": 300}, "method": {"name": "the phonons' Boltzmann equation with three-phonon, four-phonon and isotope scattering but none by electrons, and wave-like tunnelling between branches, on forces from r²SCAN+rVV10", "program": "The DFT code, phono3py 4.13 and FourPhonon 1.3, with our own scripts for the force constants", "known_error": "In our test on six metals, against the lattice's part in published calculations that have the electrons' scattering, three came within 15% and three were about 2 to 4 times too high, and four carbides and nitrides that we checked for their high values were 4 to 9 times too high."}, "notes": ["The crystal is taken as perfectly ordered, and any mixing of its elements on one kind of site, as in a solid solution, would usually lower the conductivity, and greatly if their masses differ widely.", "The conductivity is a mean over directions, for the perfect lattice as it is at 0 K, whether or not that survives to this temperature.", "The force constants were fitted to the forces in 96 randomly displaced supercells, without the long-range forces of Born charges, which need a gap.", "Across weak bonds the value is the least sure: in three layered crystals, other random supercells moved it by 11 to 24%, and the ratio of the best direction to the worst by up to 37%.", "The strongest bonds set the cubic forces' share, which says little of a loosely held atom.", "The carriers' medians are weighted by the heat that each mode carries, and that of the free path needn't be the product of the other two. These medians follow whichever modes still carry the heat, so more scattering can raise them.", "The carriers' speed along a direction is only its part that way, and the figures that name no direction are of the mean.", "Branches are counted from the lowest at each wavevector.", "The phonons' mesh has 729 wavevectors, and a listed mode's share of the heat is that of all its equivalent wavevectors together. The modes nearest Γ also stand for the longer waves that the mesh misses, so their shares, and those of the lowest frequencies, depend on the mesh.", "Tunnelling between branches is in the conductivity, and is left out of the shares of the heat and of the medians.", "The heat capacity and the diffusivity too are the vibrations' alone.", "The supercells' electrons are smeared by 0.2 eV, which weakens any anomaly that comes from the Fermi surface.", "Wavevectors q are in the reciprocal axes of the conventional cell.", "The values leave out spin–orbit coupling."], "caution": "Some of these results are doubtful; see the notes after them.", "structure": {"cell": {"a": 7.153, "c": 7.173}, "sites": [["Sn", "2c", "1/3", "2/3", 0], ["Ge", "2e", 0, 0, 0.1691], ["Te", "6k", 0.3438, 0, 0.2791]], "relaxed_in": "r²SCAN+rVV10", "starting_structure": "a calculated one from the Alexandria database"}, "values": {"conductivity_W_per_m_K": 1.8, "conductivity_by_axis_W_per_m_K": {"a": 2.3, "b": 2.3, "c": 0.93}, "isotopically_pure_conductivity_W_per_m_K": 1.8, "conductivity_in_100_nm_grains_W_per_m_K": 1.3, "conductivity_by_axis_within_one_100_nm_grain_W_per_m_K": {"a": 1.7, "b": 1.7, "c": 0.65}, "frequency_below_which_heat_is_carried_in_100_nm_grains_cm-1": {"50%": 35, "90%": 73}, "percent_of_heat_by_the_lowest_three_branches_in_100_nm_grains": 57, "lattice_thermal_diffusivity_mm2_per_s": 1.4, "isochoric_heat_capacity_MJ_per_m3_K": 1.26, "heat_carriers": {"median_free_path_nm": 30, "median_speed_km_per_s": 1.5, "median_lifetime_ps": 16, "percent_of_heat_capacity_that_carries_half_the_heat": 1.8}, "heat_carriers_along_the_best_direction": {"median_speed_km_per_s": 1.1, "median_lifetime_ps": 16, "percent_of_heat_capacity_that_carries_half_the_heat": 1.2}, "heat_carriers_along_the_worst_direction": {"median_speed_km_per_s": 0.82, "median_lifetime_ps": 27, "percent_of_heat_capacity_that_carries_half_the_heat": 0.57}, "frequency_below_which_heat_is_carried_cm-1": {"50%": 30, "90%": 63}, "percent_of_heat_by_frequency_cm-1": {"0 to 10": 2, "10 to 20": 24, "20 to 30": 24, "30 to 40": 19, "40 to 50": 11, "50 to 60": 8, "60 to 70": 4, "70 to 80": 2, "80 to 90": 2, "over 90": 4}, "percent_of_heat_by_branch": {"1": 23, "2": 21, "3": 21, "4": 13, "5": 2, "6": 4, "7 to 30": 15}, "modes_that_carry_the_most_heat": [{"branch": 3, "at": "q = (1/9, 0, 0)", "equivalent_wavevectors": 6, "frequency_cm-1": 19, "speed_km_per_s": 3.1, "lifetime_ps": 46, "percent_of_heat": 5.2}, {"branch": 3, "at": "q = (1/9, 0, 1/9)", "equivalent_wavevectors": 12, "frequency_cm-1": 21, "speed_km_per_s": 2.8, "lifetime_ps": 33, "percent_of_heat": 5.1}, {"branch": 1, "at": "q = (1/9, 0, 1/9)", "equivalent_wavevectors": 12, "frequency_cm-1": 12, "speed_km_per_s": 1.6, "lifetime_ps": 58, "percent_of_heat": 3.0}, {"branch": 2, "at": "q = (1/9, 0, 1/9)", "equivalent_wavevectors": 12, "frequency_cm-1": 12, "speed_km_per_s": 1.6, "lifetime_ps": 62, "percent_of_heat": 2.9}, {"branch": 2, "at": "q = (1/9, 0, 0)", "equivalent_wavevectors": 6, "frequency_cm-1": 11, "speed_km_per_s": 1.8, "lifetime_ps": 52, "percent_of_heat": 2.0}, {"branch": 3, "at": "q = (0, 0, 1/9)", "equivalent_wavevectors": 2, "frequency_cm-1": 13, "speed_km_per_s": 2.3, "lifetime_ps": 99, "percent_of_heat": 1.9}, {"branch": 4, "at": "q = (2/9, 0, 1/9)", "equivalent_wavevectors": 12, "frequency_cm-1": 37, "speed_km_per_s": 2.5, "lifetime_ps": 16, "percent_of_heat": 1.6}, {"branch": 1, "at": "q = (1/9, 0, 0)", "equivalent_wavevectors": 6, "frequency_cm-1": 7, "speed_km_per_s": 1.2, "lifetime_ps": 85, "percent_of_heat": 1.5}], "heat_capacity_weighted_anharmonic_linewidth_percent_of_frequency": 1.7, "cubic_forces_at_classical_thermal_displacements_percent_of_harmonic": 21, "four_phonon_percent_of_heat_carrying_phonons_scattering": 7, "tunnelling_percent_of_conductivity": 6}, "ground_state": {"method": "r²SCAN+rVV10", "program": "dft", "energy_above_hull_meV_per_atom": 0, "magnetic_order": "none"}, "notes_on_the_results": {"notes": ["Its phonons live so long that scattering by electrons, which is left out, may well dominate. So the conductivity may be several times too high, and fall too fast with temperature.", "In r²SCAN+rVV10 the crystal has no gap, or one of under 0.1 eV. Heat that electrons carry, which is most of a good metal's, is left out, and so is their scattering of phonons. In our test, InAs, InSb and black phosphorus, whose calculated gaps are under 0.1 eV, came within 13% of their measured conductivities. Cu, TiC and θ-TaN came within 15% of the lattice's part in published calculations that have that scattering, but W was 4 times as high. Al was about 2 to 3.5 times as high as published even without it. TiN, HfN, TaC and NbC, which were checked for their high values, were 4 to 9 times as high as published lattice parts.", "The conductivity would be 8% higher without four-phonon scattering, and 2% lower in the relaxation-time approximation.", "Our own correction for the longest sound waves, which phono3py's mesh samples poorly, gives 9% of the conductivity.", "The grains' walls are taken to scatter every phonon. The conductivity in grains includes 0.11 W/(m K) of tunnelling, which was calculated again with the walls' scattering added to the modes' widths. The values by axis within one grain include tunnelling.", "Tunnelling isn't calculated again for the mean values without four-phonon scattering and with one isotope of each element, but is held at 0.11 W/(m K).", "By the fitted force constants, the lowest optical mode at Γ is 31 cm⁻¹, with 63% of its kinetic energy on Te and 37% on Sn; and the lowest mode of the waves that double the cell, at A, is 21 cm⁻¹, moving the atoms mostly perpendicular to c, with 63% of its kinetic energy on Te, 25% on Sn and 12% on Ge. Under 40 cm⁻¹ the fit can be off by tens of cm⁻¹, and can hide a weak instability. A mode can be low because its atoms are heavy, so these shares needn't show which atom is held most loosely.", "A separate calculation of its harmonic spectrum, by frozen waves, found no imaginary mode at its own wavevectors.", "The remaining notes are on the crystal's structure and ground state.", "Learned potentials relaxed some other structures of this formula and put them higher, and DFT didn't calculate them, so one may still be lower."]}, "run_times": {"this_property": ["Drawing of randomly displaced supercells: 1 s on 4 vCPUs (AMD EPYC).", "r²SCAN+rVV10 single point, 51 runs: from 45 s (30 atoms, 24 k-points) to 7.2 min (50 atoms, 12 k-points) on 4 vCPUs, summing to 99 min.", "r²SCAN+rVV10 single point, 44 runs: from 15 s (30 atoms, 16 k-points) to 1.7 min (50 atoms, 36 k-points) on 16 vCPUs, summing to 24 min.", "r²SCAN+rVV10 single point, 5 runs: from 3 s (30 atoms, 32 k-points) to 4 s (50 atoms, 16 k-points) on one H100 GPU, summing to 17 s.", "phono3py and FourPhonon, phonon Boltzmann transport with three-phonon scattering and randomly sampled four-phonon processes, after a fit of force constants to given forces (10 atoms, 729 three-phonon q-points): 3.3 min on 16 vCPUs (AMD EPYC).", "Together these used 14 vCPU-hours and 17 s of an H100."]}}